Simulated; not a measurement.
{"formula": "In2TeSe4", "space_group": "I4/m", "property": "point defect", "of": {"defect": "Br on Se's site"}, "method": {"name": "DD-RSH-CAM supercell at one k-point, with the atoms held where r²SCAN+rVV10 left them after a search in PBEsol, and corrected for its size", "program": "VASP 6.6.1, with our DFT code for the band gap and the permittivities, and pydefect 0.10.1 for the correction", "known_error": "Seventeen donors' levels were 0.19 eV from measured ones on average, but the six deeper than 0.1 eV were 0.4 off and the worst 1.7."}, "notes": ["Charges from +1 to −3 were calculated, in a supercell of 56 atoms whose images lie 12.8 Å apart. There, at one mean-value k-point, away from Γ, VASP relaxed 20 defect structures with PBEsol, and then, with r²SCAN+rVV10, the best at each charge that the defect held. A relaxation stops, often at its first step in the second functional, once it is predicted to gain under 4 meV more in the first or 8 meV in the second, and that gain is counted. One that runs out of steps may have up to 50 meV left. The size correction (after Kumagai and Oba) uses a static permittivity of 10 to 23 by axis.", "Only the nearest neighbours are listed, so longer bonds may be left out.", "The remaining notes are on the crystal's structure and ground state.", "The gap in r²SCAN+rVV10 is typically 20 to 30% too narrow, by our tests."], "structure": {"cell": {"a": 7.566, "c": 6.965}, "sites": [["In", "4d", 0, 0.5, 0.25], ["Te", "2a", 0, 0, 0], ["Se", "8h", 0.1891, 0.3236, 0]], "relaxed_in": "r²SCAN+rVV10", "starting_structure": "a calculated one from the Alexandria database"}, "values": {"host_band_gap_eV": 2.19, "stable_charges": [1, -1], "transition_levels": [{"charges": "+1/-1", "above_valence_band_eV": 1.53, "below_conduction_band_eV": 0.66}]}, "ground_state": {"method": "r²SCAN+rVV10", "program": "our DFT code", "energy_above_hull_meV_per_atom": 0, "magnetic_order": "none"}, "notes_on_the_results": {"notes": ["VASP then ran DD-RSH-CAM on five of the defect's structures and on the perfect cell, with the atoms held. Those are the states that were stable in r²SCAN or might become so, and the hybrid hasn't tested any other charge. The valence-band top is the perfect cell's highest level, moved by r²SCAN's step from its k-point to the true top, and the gap of 2.2 eV is DD-RSH-CAM's by our DFT code. These values leave out spin–orbit coupling, which hardly changes the ground state's gap. DD-RSH-CAM's share of exact exchange falls from 100% at short range to 11% at long range, which is the inverse of the crystal's electronic permittivity, and is half way between at 0.4 Å.", "As the Fermi level rises through the gap, the defect's charge goes from +1 to −1. (+1/−1) lies 1.53 eV above the valence-band top and 0.66 eV below the conduction-band bottom. It takes more than one electron at once (negative U), and there the charge 0 lies 0.46 eV higher.", "Counting from the valence-band top, the study from r²SCAN+rVV10's energies, in HSE06's gap of 2.1 eV, has (+1/−1) at 1.40 eV. That puts (+1/−1) 0.66 eV below HSE06's conduction-band bottom.", "At a charge of +1, it has 2 In at 2.73 Å and 1 Te at 3.18 Å, where Se had 2 In at 2.62 Å and 1 Te at 2.84 Å. At a charge of −1, it has 2 In at 2.81 to 2.91 Å and 2 Se at 3.31 Å, where Se had 2 In at 2.62 Å and 1 Te at 2.84 Å (of which 1 Te is now 3.44 Å away), and lies 1.1 Å off the site, and one Te atom has moved 1.0 Å off its site."]}, "run_times": {"this_property": ["Our DFT code, r²SCAN DFPT permittivity and Born charges with their ground state (7 atoms, 72 k-points, 6×6×6 k-mesh for the density and further k-points of its own for the field's response): 28 s on 16 vCPUs (AMD EPYC).", "Our DFT code, RPA@r²SCAN dielectric matrix at one q-point with its ground state (7 atoms, 3 k-points, 832 empty bands, 150 eV screening cutoff): 13 s on 16 vCPUs (AMD EPYC).", "Our DFT code, DD-RSH-CAM single point (7 atoms, 45 k-points): 29 s on 16 vCPUs (AMD EPYC).", "Our DFT code, DD-RSH-CAM's screened stand-in single point with band energies (7 atoms, 45 k-points, bands at 8 k-points): 93 s on 16 vCPUs (Intel Xeon).", "Our DFT code, r²SCAN single point, 2 runs (7 atoms): 5 s (45 k-points) and 33 s (192 k-points) on 4 vCPUs (Intel Xeon Platinum 8488C).", "Our DFT code, r²SCAN single point with band energies, 5 runs (7 atoms): from 5 s (45 k-points, bands at 43 k-points) to 15 s (45 k-points, bands at 57 k-points) on 4 vCPUs, summing to 53 s.", "Our DFT code, HSE06 single point with band energies (7 atoms, 45 k-points, bands at 7 k-points): 72 s on 16 vCPUs (Intel Xeon).", "Our DFT code, r²SCAN DFPT Γ-point phonons, permittivity and Born charges with their ground state (7 atoms, 72 k-points, 6×6×6 k-mesh for the density and further k-points of its own for the field's response): 3.3 min on 4 vCPUs (Intel Xeon Platinum 8375C).", "pydefect, finite-size charge corrections, 32 runs: 2 to 4 s each on 4 vCPUs, summing to 75 s.", "Its runs, timed or not, include those on the perfect crystal, and the semilocal search for the defect's structures."]}}